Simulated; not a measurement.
{"formula": "La2O3", "space_group": "P-3m1", "property": "core-level shift in X-ray photoemission", "of": {"line": "La 3d", "reference": "fcc lanthanum, in space group 225"}, "method": {"name": "r²SCAN without spin–orbit coupling, with a core electron taken out of one atom in a supercell of 45 atoms, and the valence electrons relaxed (ΔSCF). Our own script subtracts the reference crystal's result", "program": "VASP 6.6.1, with our DFT code and pydefect 0.10.1 for a charged supercell's images", "known_error": "We have set no line of La against a measurement, and it may miss by more than other elements' did. In our tests on 16 lines of oxides with a gap, 11 shifts were 0.4 to 1.5 eV above the measured ones, by 1.1 on average, and the others, which were Ti's and those of the narrow-gap Bi₂O₂Se, were up to 0.8 below them."}, "notes": ["The hole leaves the supercell charged. The screening part includes a correction of +0.51 eV for its periodic images, with the electrons' permittivity of 4.4 to 4.5 that our DFT code gives in r²SCAN.", "Counted from the valence band's top, as the known error's measurements of such crystals are too, a shift tells as much of that top as of the atom's charge. Counted from the Fermi level, as most spectra are, the line would lie higher by up to that top's real distance from the conduction band. The top is r²SCAN's, whose error differs between kinds of state, so a small shift between two crystals with unlike tops may be the functional's.", "A real line of La is often split, since a hole can change the filling of the f shell or couple to it, and this gives only one energy for it. The shell needn't screen the hole here as it does in the reference, which can itself shift the line by 1 eV or more. In our tests, a second code's shift was 0.7 eV lower than VASP's for La in LaN, and 1.2 for Ce in CeO₂.", "A positive shift is a higher binding energy than the reference's. The initial-state part is from the level's depth in the ground state, and the screening part is positive where the hole is screened less well than in the reference. Satellites, vibrations and surfaces are left out.", "The level's depth is from the crystal's own cell, and the screening part from two runs of the supercell with the same settings, with the hole and without. There the hole's atom is a species of its own, and the others may have softer PAW files.", "The reference was calculated at its structure as relaxed in r²SCAN.", "The remaining notes are on the crystal's structure and ground state.", "The gap in r²SCAN is typically 20 to 30% too narrow, by our tests."], "values": {"binding_energy_shift_eV": 0.2, "initial_state_part_eV": -3.74, "screening_part_eV": 3.95, "counted_from": "the valence band's top", "reference_counted_from": "the Fermi level"}, "structure": {"cell": {"a": 3.935, "c": 6.126}, "sites": [["La", "2d", "1/3", "2/3", 0.2461], ["O", "1a", 0, 0, 0], ["O", "2d", "1/3", "2/3", 0.6461]], "relaxed_in": "r²SCAN", "starting_structure": "a calculated one from the Materials Project"}, "ground_state": {"method": "r²SCAN", "program": "our DFT code", "energy_above_hull_meV_per_atom": 0, "magnetic_order": "none"}, "notes_on_the_results": {"notes": ["Only the shift is given, since we have no measured line of the reference to set a scale."]}, "run_times": {"this_property": ["Our DFT code, r²SCAN DFPT permittivity and Born charges with their ground state (5 atoms, 144 k-points, 144-point k-mesh for the density and further k-points of its own for the field's response): 7 s on 4 vCPUs (AMD EPYC).", "pydefect, image-charge correction: 3 s on 4 vCPUs (AMD EPYC).", "Its runs, timed or not, include those on its reference."]}}